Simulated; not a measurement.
{"formula": "C12H14Cl2N4Pd2", "space_group": "P2_1/c", "property": "spin–orbit splittings at the band edges", "method": {"name": "r²SCAN with spin–orbit coupling", "program": "dft", "known_error": "In our tests on 11 semiconductors with no atom heavier than tellurium, r²SCAN's split-off energies were typically 5% under the measured ones (in Carrier and Wei, arXiv:cond-mat/0403409), while its gaps are usually too narrow, and its spin splittings have had only one test against measurement (Sakano et al., arXiv:1205.3005)."}, "notes": ["The bands, and so the gap, were made self-consistent with spin–orbit coupling, with no atom moved.", "The crystal has an inversion, which with time reversal keeps every level twofold, so no band's spins are split.", "Coordinates of k are in the reciprocal axes of the conventional cell."], "caution": "The crystal's structure or ground state is in some doubt; see the notes after the results.", "structure": {"cell": {"a": 4.361, "b": 17.087, "c": 9.237, "beta": 94.76}, "sites": [["Pd", "4e", 0.1647, 0.1294, 0.4313], ["C", "4e", 0.2826, 0.0118, 0.6439], ["C", "4e", 0.2672, 0.5849, 0.6758], ["C", "4e", 0.3642, 0.0897, 0.6135], ["C", "4e", 0.3413, 0.5073, 0.651], ["C", "4e", 0.4106, 0.6255, 0.7942], ["C", "4e", 0.4334, 0.5298, 0.2592], ["N", "4e", 0.0511, 0.5224, 0.0536], ["N", "4e", 0.4113, 0.2321, 0.4521], ["H", "4e", 0.0936, 0.6144, 0.6043], ["H", "4e", 0.2236, 0.0251, 0.0623], ["H", "4e", 0.3546, 0.2368, 0.0407], ["H", "4e", 0.3606, 0.2348, 0.8616], ["H", "4e", 0.3352, 0.6849, 0.8122], ["H", "4e", 0.3689, 0.5896, 0.2794], ["H", "4e", 0.3573, 0.7224, 0.0387], ["Cl", "4e", 0.015, 0.688, 0.3046]], "relaxed_in": "r²SCAN+rVV10", "starting_structure": "a measured one from the Crystallography Open Database"}, "values": {"r²SCAN_gap_without_the_coupling_eV": 1.4, "r²SCAN_gap_with_the_coupling_eV": 1.38, "valence_top_at": "near k = (0.5, 0.33, −0.5)", "conduction_bottom_at": "zone-boundary point k = (0, 0.5, 0.5)", "valence_spin_splitting_meV": 0, "valence_spin_splitting_coefficient_α_eV_Å": 0, "conduction_spin_splitting_meV": 0, "conduction_spin_splitting_coefficient_α_eV_Å": 0}, "ground_state": {"method": "r²SCAN+rVV10", "program": "dft", "energy_above_hull_meV_per_atom": 231, "magnetic_order": "none"}, "notes_on_the_results": {"notes": ["Without the coupling, neither edge is a threefold level that lies clear of the other bands, so no split-off energy is given.", "The remaining notes are on the crystal's structure and ground state.", "Its volume ends 5% smaller than in the measured structure from which it began. The calculation leaves out thermal and zero-point expansion.", "In our tests on crystals of molecules, so narrow a gap in r²SCAN+rVV10 was typically 25 to 40% narrower than HSE06's."]}, "run_times": {"this_property": ["r²SCAN single point, 2 runs (68 atoms): 12 s (16 k-points) and 37 s (64 k-points) on 16 vCPUs (Intel Xeon).", "r²SCAN single point with band energies, 3 runs (68 atoms, 16 k-points): from 12 s (bands at 38 k-points) to 23 s (bands at 42 k-points) on 16 vCPUs, summing to 47 s.", "r²SCAN+SOC single point with band energies (68 atoms, 16 k-points, with a search for the band edges over many further k-points): 23 s on 16 vCPUs (AMD EPYC).", "Together these used 32 vCPU-minutes."]}}